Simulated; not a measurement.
{"step": "CHOH* → HCO* + H*", "face": "ZrSi₂(021)", "about": "Part of a network of reactions for the thermal atomic layer deposition of ZrSi2 on itself. The slab was cut from the crystal at rev-vdW-DF2's lattice (a = 3.698, b = 14.789, c = 3.674 Å), and is 8.9 Å thick, with its lowest 56% of atoms held and Si outermost. In rev-vdW-DF2 it had the lowest surface energy, by only 2.8%, of 36 endings of 9 low-index faces that aren't polar, each in its smallest cell, at chemical potentials midway between those of the film's equilibria with its two neighbouring solids. In rev-vdW-DF2's tests of this slab with Cl, CO and an adatom, a finer k-mesh than the energies' moved an energy of adsorption by up to 0.02 eV (1.3%), a wider cell (where the site was the same) by 0.03 eV (2.3%), and more held layers by 0.10 eV (7.1%), where the percentages are of those energies' mean size. By rev-vdW-DF2's static energies this ending would take up more Si even at the film's Si-poor limit, so a lone fragment here binds to a face that would probably be partly covered.", "method": "Plane-wave PAW DFT in our DFT code. rev-vdW-DF2 made the structures and vibrations, from starts that learned potentials proposed, and r²SCAN+rVV10, optB88-vdW and RPBE are single points on those structures. optB88-vdW is close kin to rev-vdW-DF2, so their agreement shows little, and RPBE has no dispersion, so it binds large fragments too weakly. A star marks what is adsorbed. Each fragment is alone in its cell on a clean face, where a film that grows is crowded and rough. Energies are electronic, with no zero-point energy unless they say so. The slab is Zr18Si36, with its lowest 30 atoms held, in a cell of 0.92 nm² by 25 Å, with a dipole correction. Its k-mesh is 2×2 shifted for structures and 3×3 for energies, which are extrapolated from a Gaussian smearing of 0.2 eV. Each energy had a search for lower electronic states. rev-vdW-DF2's also tested for a magnet, and the other methods have spin only where it found one. Wavenumbers are with the slab held still, so by the reduced mass the stretch of a bond to one of its atoms is too low, by up to about half where that atom is much the lighter. Reactants and products are each at their lowest found, and apart, from runs that aren't among those timed here. Atoms count as bonded within 1.22 times the sum of their covalent radii plus 0.1 Å, and hollows of different stacking aren't told apart.", "search": "The learned potential PET-MAD began 18 scans and 40 guesses with the bonds half made, and refined the lowest, which it also tried at 24 other places. Another learned potential climbed from 32 copies of the lowest tops. DFT tried 3 of the lowest paths, and a lower one may exist. Moves between sites and conformers are taken to be faster than the step. One calculator jumped between all these structures, which is the likely cause of any warning on its trajectory's energy.", "known_errors": ["Against 15 barriers of small molecules on Ru, Rh, Ir and NiAl, derived from measurements (three are those of functionals that match molecular beams, one of them RPBE), the mean absolute error was 0.41 eV (46% of the mean size) in rev-vdW-DF2, 0.50 (55%) in r²SCAN+rVV10, 0.35 (39%) in optB88-vdW and 0.16 (18%) in RPBE. On average rev-vdW-DF2 put the 7 from the gas 0.56 eV (77%) too low, the 5 splittings on the surface 0.29 eV (31%) too low and the 3 recombinations 0.28 eV (22%) too high. In rev-vdW-DF2, 29 differences between them of over 0.2 eV (0.87 on average) were 58% off, and 86% had the right sign. So rev-vdW-DF2 missed our pass mark (0.2 eV and 25%, with differences under 50% off and 85% right in sign). RPBE met it. Trends between faces are barely tested. No measured case had a halogen, a precursor or a large ligand, or was on Mo or a silicide.", "A random 162 steps were searched again on PET-MAD alone, about three times as hard and from another seed. In rev-vdW-DF2 its top was over 0.1 eV lower (about 14% of a typical barrier) in 24, and that much higher in 11. Only 10 of the lower ones were converged saddles that lead to the products, and those were at most 0.5 eV lower.", "As a test of the program alone, VASP made r²SCAN+rVV10 single points on the same structures for 1099 steps of smaller fragments without spin. Its barriers differed from our DFT code's by a mean 0.004 eV (0.6% of their mean size), and by at most 0.03."], "outcome": "The top is a saddle that was converged on DFT's forces, with a negative curvature along its mode. DFT relaxations from its two sides gave the structures before and after it. Those could stop at 0.05 eV/Å, so either may be a shelf and no true minimum.", "top_above_the_reactants_eV": {"rev-vdW-DF2": 0.49, "r²SCAN+rVV10": 0.61, "optB88-vdW": 0.49, "RPBE": 0.57, "range": "0.12 eV, 22% of their mean size (0.12 eV without RPBE)"}, "reaction_energy_eV": {"rev-vdW-DF2": -0.68, "r²SCAN+rVV10": -0.71, "optB88-vdW": -0.72, "RPBE": -0.68, "range": "0.04 eV, 6% of their mean size (0.04 eV without RPBE)", "signs": "agree"}, "rates": {"about": "By transition-state theory, at kT/h over the highest in free energy of the top and the two sides, with no tunnelling, diffusion or count of equivalent paths. Where two fragments meet, a constant is per site, and is to be multiplied by both coverages. The adsorbate's atoms vibrate harmonically on a rigid slab, with imaginary modes and those under 50 cm⁻¹ raised to that, which understates the entropy of what is loosely bound.", "°C": [200, 300, 400], "forward": {"rev-vdW-DF2_zero_point_change_to_the_top_eV": -0.21, "rev-vdW-DF2_prefactor_over_the_top_at_300_°C_per_s": "5.8e+12", "log10_rate_constant_per_s": {"rev-vdW-DF2": [9.7, 10.3, 10.7], "r²SCAN+rVV10": [8.5, 9.3, 9.8], "optB88-vdW": [9.6, 10.2, 10.7], "RPBE": [8.9, 9.6, 10.1], "range": [1.2, 1.0, 0.9], "range_without_RPBE": [1.2, 1.0, 0.9]}}, "backward": {"rev-vdW-DF2_zero_point_change_to_the_top_eV": -0.09, "rev-vdW-DF2_prefactor_over_the_top_at_300_°C_per_s": "5.1e+12", "log10_rate_constant_per_s": {"rev-vdW-DF2": [1.1, 3.2, 4.7], "r²SCAN+rVV10": [-0.4, 1.9, 3.6], "optB88-vdW": [0.6, 2.8, 4.3], "RPBE": [0.3, 2.5, 4.1], "range": [1.5, 1.3, 1.1], "range_without_RPBE": [1.5, 1.3, 1.1]}}}, "in_rev-vdW-DF2": {"apart": {"CHOH*": "C to 1 Si and 1 Zr; O to 1 Zr", "HCO*": "C to 1 Si and 1 Zr; O to 1 Zr", "H*": "H to 1 Si and 1 Zr"}, "along_the_path": {"before": {"eV_against_the_top_on_the_structures_mesh": -0.38, "parting_O3–H4_Å": 0.98, "bonded": "C to 1 Si and 1 Zr; O to 1 Zr"}, "top": {"eV_against_the_top_on_the_structures_mesh": 0.0, "parting_O3–H4_Å": 1.29, "bonded": "C to 1 Si and 2 Zr; O to 1 Zr; H to 1 Si and 1 Zr"}, "after": {"eV_against_the_top_on_the_structures_mesh": -0.76, "parting_O3–H4_Å": 2.44, "bonded": "C to 1 Si and 1 Zr; O to 1 Zr; H to 1 Si"}}, "at_the_top": {"bonds_to_the_slab_Å": {"C1–Si(s)": [1.89], "C1–Zr(s)": [2.45, 2.52], "O3–Zr(s)": [2.27], "H4–Si(s)": [1.81], "H4–Zr(s)": [2.33]}, "own_bonds_Å": {"C1–H2": 1.12, "C1–O3": 1.38}, "bader_charge_e": -1.38, "bader_charges_e": {"C1": -0.51, "H2": 0.02, "O3": -1.02, "H4": 0.14}, "work_function_eV": {"clean": 4.95, "with_it": 4.97}, "d_band_centre_of_the_bonded_atoms_when_clean_eV": 1.31, "largest_move_of_a_slab_atom_Å": 0.31, "wavenumbers_cm-1": "1286i 166 264 318 330 521 617 922 1037 1068 1220 2732", "structure_Å": "C1 0.00 0.00 0.69; H2 -0.14 -1.00 1.17; O3 1.11 0.67 1.17; H4 2.24 0.18 0.76; Zr(s) 1.20 1.29 -1.01; Zr(s) -0.72 -1.66 -1.05; Si(s) -1.50 0.97 0.11; Si(s) 3.54 -0.24 -0.41"}}, "run_times": ["a search for a fragment's poses with the learned potential PET-MAD (58 atoms): 137 s on 16 vCPUs (AMD EPYC).", "a search for a step's saddles with the learned potential PET-MAD (58 atoms): 651 s on 16 vCPUs (Intel Xeon).", "rev-vdW-DF2 search for a saddle and its ends in our DFT code, with the learned potential PET-MAD choosing the steps (58 atoms): 431 s on 16 vCPUs (AMD EPYC).", "rev-vdW-DF2 relaxation of a slab in our DFT code (54 atoms): 18 s on 16 vCPUs (AMD EPYC).", "rev-vdW-DF2 single point on a slab in our DFT code, with a search for lower electronic states, 3 runs (54 to 58 atoms): 11 to 111 s each on 16 vCPUs (AMD EPYC).", "r²SCAN+rVV10 single point on a slab in our DFT code, with a search for lower electronic states, 2 runs (54 to 58 atoms): 84 to 105 s each on 16 vCPUs (AMD EPYC, Intel Xeon).", "optB88-vdW single point on a slab in our DFT code, with a search for lower electronic states, 2 runs (54 to 58 atoms): 43 to 50 s each on 16 vCPUs (AMD EPYC, Intel Xeon).", "RPBE single point on a slab in our DFT code, with a search for lower electronic states, 2 runs (54 to 58 atoms): 15 to 16 s each on 16 vCPUs (AMD EPYC).", "searches for saddles and their ends with a learned potential, and not DFT (58 atoms): 15 s on one shared H100.", "rev-vdW-DF2 force constants of an adsorbate by finite differences in our DFT code (58 atoms): 188 s on 16 vCPUs (AMD EPYC)."]}